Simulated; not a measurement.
{"formula": "C13H9N5O2", "space_group": "P-1", "property": "effective masses", "method": {"name": "r²SCAN+rVV10 without spin–orbit coupling or phonons, as the bare bands' conductivity masses, averaged over each edge's carriers at 300 K", "program": "The DFT code and BoltzTraP2 26.3.1"}, "notes": ["A carrier's mass is the harmonic mean over directions.", "The distance to the next band is the least at one k-point, among the states within 0.1 eV of the edge.", "Coordinates of k are in the reciprocal axes of the conventional cell.", "The remaining notes are on the crystal's structure and ground state.", "In a crystal of molecules, the gap in r²SCAN+rVV10 was typically 35 to 45% narrower than by G₀W₀ in our tests."], "values": {"electron_mass_mₑ": 5.3, "electron_masses_by_direction_mₑ": {"at 30° from a": 2.9, "at 7° from [101]": 5.7, "at 4° from the normal to the ac plane": 20}, "electron_density_of_states_mass_mₑ": 4.9, "effective_density_of_conduction_states_at_300_K_per_cm3": 2.8e+20, "conduction_bottom_at": "zone-boundary point k = (0, 0.5, 0)", "distance_to_the_next_conduction_band_eV": 0.03, "hole_mass_mₑ": 3.9, "hole_masses_by_direction_mₑ": {"at 17° from the normal to the ab plane": 1.6, "at 8° from b": 10, "at 13° from the normal to the bc plane": 21}, "hole_density_of_states_mass_mₑ": 7.6, "effective_density_of_valence_states_at_300_K_per_cm3": 5.3e+20, "valence_top_at": "near k = (0.19, 0.1, 0.29)", "distance_to_the_next_valence_band_eV": 0.06}, "structure": {"cell": {"a": 6.396, "b": 6.308, "c": 13.974, "alpha": 96.93, "beta": 91.27, "gamma": 98.9}, "sites": [["C", "2i", 0.0169, 0.2052, 0.4154], ["C", "2i", 0.0282, 0.2412, 0.2474], ["C", "2i", 0.1246, 0.1959, 0.3306], ["C", "2i", 0.173, 0.7019, 0.7537], ["C", "2i", 0.1853, 0.7387, 0.5849], ["C", "2i", 0.2245, 0.7287, 0.4074], ["C", "2i", 0.235, 0.724, 0.1055], ["C", "2i", 0.2797, 0.6897, 0.6688], ["C", "2i", 0.3872, 0.223, 0.8928], ["C", "2i", 0.388, 0.2259, 0.7937], ["C", "2i", 0.4036, 0.7458, 0.354], ["C", "2i", 0.4173, 0.7477, 0.2502], ["C", "2i", 0.4208, 0.7508, 0.0554], ["H", "2i", 0.0913, 0.1689, 0.4805], ["H", "2i", 0.059, 0.7099, 0.3864], ["H", "2i", 0.0826, 0.702, 0.067], ["H", "2i", 0.2436, 0.6653, 0.8195], ["H", "2i", 0.2401, 0.1993, 0.93], ["H", "2i", 0.2801, 0.1499, 0.3292], ["H", "2i", 0.2417, 0.2071, 0.7506], ["H", "2i", 0.4341, 0.6412, 0.6674], ["H", "2i", 0.4161, 0.7529, 0.9781], ["O", "2i", 0.0403, 0.2155, 0.0822], ["O", "2i", 0.3351, 0.2351, 0.1649], ["N", "2i", 0.1428, 0.2298, 0.1587], ["N", "2i", 0.2306, 0.7237, 0.2007], ["N", "2i", 0.2978, 0.7354, 0.4993], ["N", "2i", 0.4247, 0.2377, 0.5839], ["N", "2i", 0.4877, 0.2441, 0.4966]], "relaxed_in": "r²SCAN+rVV10", "starting_structure": "a measured one from the Crystallography Open Database"}, "ground_state": {"method": "r²SCAN+rVV10", "program": "dft", "energy_above_hull_meV_per_atom": 373, "magnetic_order": "none"}, "notes_on_the_results": {"notes": ["The remaining notes are on the crystal's structure and ground state.", "Its volume ends 6% smaller than in the measured structure from which it began. The calculation leaves out thermal and zero-point expansion."], "on_the_method": {"known_error": "We have no test on crystals of molecules or on bands as narrow as its electrons' and holes', whose masses depend strongly on the functional, and whose real carriers often hop as small polarons."}}, "run_times": {"this_property": ["r²SCAN+rVV10 single point with band energies, 6 runs (58 atoms, 18 k-points): from 14 s (bands at 1 k-point) to 84 s (bands at 320 k-points) on 16 vCPUs, summing to 5.3 min.", "BoltzTraP2, band interpolation and Boltzmann transport (58 atoms, 6 bands, 577 irreducible k-points): 5 s on 4 vCPUs (AMD EPYC).", "Together these used 85 vCPU-minutes."]}}